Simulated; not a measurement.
{"formula": "Y8Rh3Pt2", "space_group": "Cmmm", "property": "relaxed structure and formation energy", "method": {"name": "r²SCAN", "program": "dft", "known_error": "On alloys and other crystals with few anions or none in our tests, it missed measured formation enthalpies by 0.05 eV per atom and volumes by 1.5% on average. Its competing phases and elements may have used any of our builds. Put on one zero, their energies agreed within 0.13 meV per atom in nine of ten, but about one magnetic run in fifty ended in another state."}, "notes": ["A learned potential took the relaxation's first steps, and DFT finished it. No distortion of lower symmetry was looked for, except any that an order of spins or orbitals brings, so the crystal may be unstable against one.", "The values with spin–orbit coupling rest on a further run, with no atom moved. All the others leave it out.", "The hull is built from a list of measured and predicted phases of these elements, in the same method. Most of those were relaxed by a learned potential and then loosely by DFT, which in a few left the potential's cell as it was.", "In our tests the cohesive energies of 22 transition metals missed by 0.4 eV per atom on average, and a compound carries its elements' errors in proportion.", "The states at the Fermi level are averaged over about 0.1 eV.", "A label such as Y1 counts that element's sites, in the structure's order.", "The formation energy is relative to hcp Y (ferromagnetic in r²SCAN, unlike the real metal; the moments lower that metal by about 40 meV per Y atom), fcc Rh and fcc Pt.", "Our list of phases has no other structure of this formula, so none was compared."], "values": {"formation_energy_eV_per_atom": -0.837, "energy_above_hull_meV_per_atom": 55, "cohesive_energy_eV_per_atom": 5.5, "band_gap_eV": 0.0, "states_at_fermi_level_per_eV_per_atom": 0.84, "unenhanced_sommerfeld_coefficient_mJ_per_K2_per_mol_of_atoms": 1.99, "density_g_per_cm3": 7.3, "volume_Å3_per_atom": 24.67, "magnetic_order": "none", "formation_energy_with_spin_orbit_eV_per_atom": -0.839, "band_gap_with_spin_orbit_eV": 0.0, "states_at_fermi_level_with_spin_orbit_per_eV_per_atom": 0.73, "dimensions_of_bonding": 3, "is_polar": false, "nearest_neighbours_Å": {"Y–Rh": 2.93, "Y–Pt": 2.96}, "neighbours": {"Y1": "2 Pt at 2.96 Å, 2 Rh at 2.98 Å and 6 Y (1 at 3.35, 4 at 3.43 and 1 at 3.47 Å)", "Y2": "4 Rh (2 at 2.94 and 2 at 2.96 Å), 2 Pt at 2.96 Å and 6 Y (1 at 3.39, 4 at 3.42 and 1 at 3.47 Å)", "Y3": "3 Rh (2 at 2.93 and 1 at 2.96 Å), 2 Pt at 3.00 Å and 6 Y at 3.36 to 3.47 Å", "Rh1": "8 Y (4 at 2.94 and 4 at 2.96 Å), 4 Rh at 3.41 Å and 2 Pt at 3.43 Å", "Rh2": "8 Y (4 at 2.93, 2 at 2.96 and 2 at 2.98 Å) and 2 Rh at 3.41 Å", "Pt": "8 Y (4 at 2.96 and 4 at 3.00 Å) and 1 Rh at 3.43 Å"}, "lowest_mixture_of_other_formulas": [{"formula": "Y5Rh3", "space_group": "P4/ncc", "share_of_atoms": 0.615, "formation_energy_eV_per_atom": -0.737, "structure_is_by_analogy": true}, {"formula": "Y5Pt3", "space_group": "P4/ncc", "share_of_atoms": 0.308, "formation_energy_eV_per_atom": -1.088, "structure_is_from": "Alexandria"}, {"formula": "YPt", "space_group": "Pnma", "share_of_atoms": 0.077, "formation_energy_eV_per_atom": -1.351, "structure_is_from": "the Materials Project"}], "energy_above_that_mixture_meV_per_atom": 55}, "structure": {"cell": {"a": 9.776, "b": 13.674, "c": 4.799}, "sites": [["Y", "4i", 0, 0.1225, 0], ["Y", "4i", 0, 0.3761, 0], ["Y", "8q", 0.2492, 0.377, 0.5], ["Rh", "2c", 0.5, 0, 0.5], ["Rh", "4g", 0.2517, 0, 0], ["Pt", "4j", 0, 0.2488, 0.5]], "relaxed_in": "r²SCAN", "before_relaxation": {"source": "a calculated one from the Alexandria database", "space_group": "Cmmm", "cell": {"a": 9.766, "b": 13.74, "c": 4.849}, "sites": [["Y", "4i", 0, 0.1228, 0], ["Y", "4i", 0, 0.3757, 0], ["Y", "8q", 0.2493, 0.3768, 0.5], ["Rh", "2c", 0.5, 0, 0.5], ["Rh", "4g", 0.2511, 0, 0], ["Pt", "4j", 0, 0.2486, 0.5]]}}, "notes_on_the_results": {"notes": ["No lower state came from starting with parallel or opposed spins."]}, "run_times": {"relaxation_and_ground_state": ["The learned potential PET-MAD, first guess at the structure, which DFT may not use (13 atoms): 10 s on 4 vCPUs (AMD EPYC).", "r²SCAN single point, 2 runs (13 atoms): 17 s (120 k-points, light settings) and 45 s (32 k-points, spin-polarised) on 4 vCPUs (Intel Xeon).", "r²SCAN single point, 10 runs (13 atoms): from 7 s to 20 s (both of those: 120 k-points, spin-polarised, light settings) on 16 vCPUs, summing to 1.8 min.", "r²SCAN relaxation (13 atoms, 120 k-points, 5 steps): 9 s on 16 vCPUs (AMD EPYC).", "r²SCAN single point with band energies (13 atoms, 128 k-points, bands at 137 k-points): 10 s on 16 vCPUs (AMD EPYC).", "r²SCAN single point with density of states (13 atoms, 54 k-points, 432-point k-mesh for the density of states): 12 s on 16 vCPUs (Intel Xeon).", "r²SCAN+SOC single point with density of states (13 atoms, 54 k-points, 432-point k-mesh for the density of states): 45 s on 16 vCPUs (Intel Xeon).", "Together these used 54 vCPU-minutes."]}}